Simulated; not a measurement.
{"formula": "MgZn7Se8", "space_group": "F-43m", "property": "a calculation that gave no result", "of": {"calculation": "a search for hops corrected by DFT", "settings": {"ion": "Se", "by": "interstitial", "charge": 0, "directions": 3}}, "method": {"name": "a search for hops corrected by DFT, for the crystal as relaxed in r²SCAN", "program": "UPET 0.3.1, and the DFT code"}, "notes": ["The remaining notes are on the crystal's structure and ground state.", "The gap in r²SCAN is typically 20 to 30% too narrow, by our tests."], "structure": {"cell": {"a": 11.402}, "sites": [["Mg", "4a", 0, 0, 0], ["Zn", "4b", 0.5, 0.5, 0.5], ["Zn", "24g", 0, 0.25, 0.25], ["Se", "16e", 0.128, 0.128, 0.128], ["Se", "16e", 0.6251, 0.6251, 0.6251]], "relaxed_in": "r²SCAN", "starting_structure": "an ordered model of a disordered alloy, made by putting other elements into a structure from the Materials Project or the Crystallography Open Database and relaxing it with the learned potential PET-OMat"}, "ground_state": {"method": "r²SCAN", "program": "dft", "energy_above_hull_meV_per_atom": 9, "magnetic_order": "none"}, "notes_on_the_results": {"notes": ["No barrier is given for interstitial Se in a neutral cell in all three directions, since one candidate hop's saddle wasn't reached or wasn't sought, and the learned potential's rough energy halfway along it leaves open that this hop gives a lower path. The search ran in the learned potential PET-MAD, in a supercell of 64 atoms that repeats every 11.4 Å, with the crystal's lattice held. The supercell is neutral, but its interstitial may pass charge to the crystal's bands, and a real one may be charged. As the potential relaxes it in this supercell, without DFT, the interstitial can rest in several forms. Form A is a pair of Se atoms 2.39 Å apart that share one Se1 site. Form B, which is 0.19 eV higher, is a pair of Se atoms 2.37 Å apart that share one Se2 site. Form C, which is 0.22 eV higher, is a pair of Se atoms 2.35 Å apart that share one Se2 site. Form D, which is 0.38 eV higher, is a pair of Se atoms 2.30 Å apart that share one Se2 site. In r²SCAN, form A is the lowest, and form B is 0.18 eV higher, form C is 0.19 eV higher and form D is 0.40 eV higher. Energies are counted from the interstitial's lowest form, and the potential's values, in the same supercell, are in brackets. Those, and the lengths of the hops, come from structures that the potential relaxed and DFT didn't. The interstitial's hops calculated in r²SCAN are one from form C to form C, in which 3 atoms move together, by 1.78, 1.21 and 1.21 Å, with its saddle at 0.18 eV (0.35); one from form A to form B, in which 3 atoms move together, by 1.65, 1.25 and 1.22 Å, at 0.19 eV (0.30); one from form B to form C, in which 2 atoms move together, by 1.76 and 0.79 Å, at 0.36 eV (0.35). For the lowest interstitial, the form that is 0.18 eV higher, the form that is 0.19 eV higher, the form that is 0.40 eV higher, the saddle at 0.36 eV, the saddle at 0.19 eV and the saddle at 0.18 eV, DFT's energy is that of a structure which the potential relaxed and DFT didn't. The potential's own energies, on structures that it relaxed and DFT didn't, give 0.35 eV in this supercell. Taken as they stand, DFT's give a path in all three directions at 0.36 eV. That figure fails a check, so it may be far off, and doesn't count as a value. For such a defect a potential can be much farther from DFT than for a simple ion in a salt. In the supercell the potential has 0.30 eV for the saddle that limits its own easiest path, and on the same structures, with no atom moved, a second potential, PET-OMat, has 0.18 eV."]}, "run_times": {"this_calculation": ["The learned potential PET-MAD, relaxations and nudged elastic bands for an interstitial's hops (65 atoms, at least 9 paths, minima and saddles relaxed again with 257 atoms): 8.4 min on 16 vCPUs (AMD EPYC).", "The learned potential PET-MAD, finite-difference Hessian to precondition DFT's steps, 7 runs (65 atoms): 34 to 39 s each on 4 vCPUs (Intel Xeon), summing to 4.3 min.", "r²SCAN single point, 7 runs (65 atoms, 1 k-point, spin-polarised): 23 to 27 s each on 16 vCPUs (AMD EPYC), summing to 2.9 min.", "Together these used 3.3 vCPU-hours."]}}